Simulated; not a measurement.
{"title": "Sb dissolved in TiSi₂", "series": ["Guests in TiSi₂, between the sites", "Guests in TiSi₂, on the Si site", "Guests in TiSi₂, on the Ti site", "Sb in silicides, between the sites", "Sb in silicides, on a metal's site", "Sb in silicides, on a non-metal's site"], "method": "Plane-wave PAW DFT in our DFT code, in a neutral periodic cell of the ideal crystal, of fixed size, at 0 K, with no zero-point energy or spin–orbit coupling. The learned potential PET-OMat-S 1.0 proposed starting structures, and gives none of the values. r²SCAN relaxed them with quicker settings: a 2×2×2 k-mesh, a smearing of 0.2 eV, coarser grids, larger cores for a host's late metals, and plane waves that fade out around 390 eV. r²SCAN's energies are single points at those structures, on a 6×6×5 mesh (interpolated from a coarser one) with that cutoff at 390 eV and a search for lower electronic and magnetic states, and are extrapolated from a smearing of 0.1 eV to none. PBEsol, RPBE and optB86b-vdW gave single points on the coarse mesh, with spin only where r²SCAN has moments and with those structures stretched to each one's own lattice, and take r²SCAN's correction for the mesh.", "definitions": "A solution energy is that of putting one guest atom in the crystal, and is positive where that costs energy. The guest comes from rhombohedral Sb. A removed host atom goes to a reservoir at either of two limits. Each is where the host meets that pure element (hexagonal close-packed Ti; diamond-cubic Si) or, if that comes first, where the other element's vacancies cost nothing. Each method has its own limits, which are named as in r²SCAN. These are outer bounds, which ignore antisites, the host's other compounds and any that the guest would form. A relaxation volume is by how much the defect would swell the crystal at a fixed shape (which the bulk modulus also assumes), from the cell's pressure. The strain energy is roughly what that swelling would take off the solution energy, and hasn't been taken off. A route's highest saddle includes the making of any vacancy, and so is its activation energy in equilibrium, along its easiest direction. Routes and sites that aren't listed aren't compared, and may be lower.", "known_errors": "These solution energies haven't been checked against measurements. Interstitials' barriers in compounds haven't been checked against measurements. In compounds, activation energies were on average 51% off the measured ones, and 9 of 10 were too high. That misses our mark for the values. In tests, a final mesh 1.6 times as dense moved 9 solution energies by 0.03 eV on average (0.9% of their size, and 0.06 eV at most). Cells of twice the size moved 15 solution energies by 0.05 eV on average (1.4% of their size, and 0.19 eV at most). VASP in our DFT code's place moved 9 solution energies by 0.01 eV on average (0.3% of their size, and 0.03 eV at most).", "host": {"name": "TiSi₂", "structure": "the C54 phase", "space_group": "Fddd (70)", "r²SCAN lattice constants, Å": [4.779, 8.227, 8.523], "r²SCAN bulk modulus, GPa": 151, "supercell": "96 sites, at least 11.85 Å from their images", "formation energy, eV per atom": {"r²SCAN": -0.53, "PBEsol": -0.67, "RPBE": -0.52, "optB86b-vdW": -0.55}, "r²SCAN mean Bader charges, e": {"Ti": 1.25, "Si": -0.62}, "r²SCAN chemical potentials, in eV from the pure elements'": {"Ti-rich": {"Ti": 0.0, "Si": -0.79}, "Si-rich": {"Ti": -1.59, "Si": 0.0}}}, "sites": {"on the Ti site": {"solution energy, eV": {"against pure Ti": {"r²SCAN": 5.62, "PBEsol": 5.22, "RPBE": 5.15, "optB86b-vdW": 5.19}, "Ti-rich": {"r²SCAN": 5.62, "PBEsol": 5.22, "RPBE": 5.15, "optB86b-vdW": 5.19}, "Si-rich": {"r²SCAN": 4.03, "PBEsol": 3.21, "RPBE": 3.6, "optB86b-vdW": 3.54}}, "agreement": "r²SCAN, PBEsol, RPBE and optB86b-vdW put its value against pure Ti from 5.15 to 5.62 eV, a spread of 8% of r²SCAN's value.", "in r²SCAN": {"guest's nearest atoms' distances, Å": {"Si": [2.74, 2.74, 2.75, 2.75, 2.98, 2.99, 2.99, 2.99, 3.04, 3.04], "Ti": [3.17, 3.17, 3.18, 3.18]}, "guest's Bader charge, e": -0.05, "guest's Bader volume, Å³": 20.8, "guest's moment, μB": 0.0, "relaxation volume, Å³": 13.5, "those distances in the perfect crystal, Å": {"Si": [2.55, 2.55, 2.55, 2.55, 2.74, 2.74, 2.74, 2.74, 2.78, 2.78], "Ti": [3.19, 3.19, 3.19, 3.19]}, "guest's distance from the site, Å": 0.01, "largest move of a host atom, Å": 0.26, "strain energy of the fixed cell, eV": 0.06, "atoms around the guest (x y z from it, Å)": "Si -1.26 -0.86 -2.28; Si 1.26 0.86 -2.28; Si -1.25 0.85 2.30; Si 1.25 -0.85 2.30; Si -2.58 1.49 -0.07; Si -2.59 -1.49 0.09; Si 2.59 -1.49 -0.06; Si 2.59 1.49 0.09; Si 0.00 3.04 0.01; Si 0.00 -3.04 0.01; Ti -1.16 2.05 -2.12; Ti 1.17 -2.06 -2.12; Ti 1.17 2.05 2.14; Ti -1.16 -2.05 2.14"}}, "on the Si site": {"solution energy, eV": {"against pure Si": {"r²SCAN": 1.11, "PBEsol": 1.12, "RPBE": 1.14, "optB86b-vdW": 1.06}, "Ti-rich": {"r²SCAN": 0.31, "PBEsol": 0.12, "RPBE": 0.36, "optB86b-vdW": 0.23}, "Si-rich": {"r²SCAN": 1.11, "PBEsol": 1.12, "RPBE": 1.14, "optB86b-vdW": 1.06}}, "agreement": "r²SCAN, PBEsol, RPBE and optB86b-vdW put its value against pure Si from 1.06 to 1.14 eV, a spread of 7% of r²SCAN's value.", "in r²SCAN": {"guest's nearest atoms' distances, Å": {"Ti": [2.62, 2.62, 2.77, 2.77, 2.82], "Si": [2.68, 2.68, 2.8, 2.89, 2.89, 3.21, 3.21, 3.21, 3.21]}, "guest's Bader charge, e": -0.59, "guest's Bader volume, Å³": 20.3, "guest's moment, μB": 0.0, "relaxation volume, Å³": 9.8, "those distances in the perfect crystal, Å": {"Si": [2.52, 2.52, 2.67, 2.79, 2.79, 3.19, 3.19, 3.19, 3.19], "Ti": [2.55, 2.55, 2.74, 2.74, 2.78]}, "guest's distance from the site, Å": 0.0, "largest move of a host atom, Å": 0.17, "strain energy of the fixed cell, eV": 0.03, "atoms around the guest (x y z from it, Å)": "Ti 1.24 -0.75 2.19; Ti -1.23 -0.76 -2.19; Si -1.31 0.68 2.24; Si 1.31 0.67 -2.24; Ti -2.42 1.36 0.01; Ti 2.42 1.36 -0.01; Si 0.00 2.80 0.00; Ti 0.00 -2.82 0.00; Si -2.47 -1.50 -0.02; Si 2.47 -1.50 0.02; Si -1.20 -2.08 2.13; Si -1.20 2.07 -2.14; Si 1.21 2.07 2.14; Si 1.21 -2.08 -2.14"}}, "added, as an interstitial": {"solution energy, eV": {"r²SCAN": 3.27, "PBEsol": 3.26, "RPBE": 3.28, "optB86b-vdW": 3.2}, "agreement": "r²SCAN, PBEsol, RPBE and optB86b-vdW put it from 3.20 to 3.28 eV, a spread of 2% of r²SCAN's value.", "in r²SCAN": {"form": "The guest is on a site of Si, 0.09 Å from its centre. Empty or shared site: Si (2.6 Å from the guest). An atom of Si (3.2 Å from the guest) lies off the sites, 2.24 Å from an atom of Si. An atom of Si (3.2 Å from the guest) lies off the sites, 2.24 Å from an atom of Si.", "guest's nearest atoms' distances, Å": {"Ti": [2.65, 2.65, 2.77, 2.77, 2.88], "Si": [2.67, 2.67, 2.92, 2.92, 3.22, 3.22, 3.25, 3.25, 3.26, 3.26]}, "guest's Bader charge, e": -0.55, "guest's Bader volume, Å³": 20.8, "guest's moment, μB": 0.0, "relaxation volume, Å³": 26.9, "atoms around the guest (x y z from it, Å)": "Ti 1.23 0.89 2.18; Ti -1.23 0.89 -2.18; Si 1.32 -0.59 -2.24; Si -1.32 -0.59 2.24; Ti 2.49 -1.22 0.00; Ti -2.49 -1.22 0.00; Ti 0.00 2.88 0.00; Si 2.44 1.59 0.01; Si -2.44 1.59 -0.01; Si 1.41 -1.67 2.37; Si -1.41 -1.67 -2.37; Si 0.94 -3.04 0.64; Si -0.94 -3.04 -0.64; Si 1.20 2.15 -2.14; Si -1.20 2.15 2.14", "strain energy of the fixed cell, eV": 0.25}}}, "compared": {"Ti-rich": {"lowest of these sites": {"r²SCAN": "Si site", "PBEsol": "Si site", "RPBE": "Si site", "optB86b-vdW": "Si site"}, "each route's highest saddle over the guest on its lowest site, eV": {"as an interstitial": {"r²SCAN": 5.14, "PBEsol": 5.32, "RPBE": 4.89, "optB86b-vdW": 5.02}, "by Si vacancies": {"r²SCAN": 2.1, "PBEsol": 2.44, "RPBE": 2.01, "optB86b-vdW": 2.11}}, "lowest of these routes": {"r²SCAN": "by Si vacancies", "PBEsol": "by Si vacancies", "RPBE": "by Si vacancies", "optB86b-vdW": "by Si vacancies"}}, "Si-rich": {"lowest of these sites": {"r²SCAN": "Si site", "PBEsol": "Si site", "RPBE": "Si site", "optB86b-vdW": "Si site"}, "each route's highest saddle over the guest on its lowest site, eV": {"as an interstitial": {"r²SCAN": 4.35, "PBEsol": 4.31, "RPBE": 4.12, "optB86b-vdW": 4.19}, "by Si vacancies": {"r²SCAN": 2.89, "PBEsol": 3.45, "RPBE": 2.78, "optB86b-vdW": 2.94}}, "lowest of these routes": {"r²SCAN": "by Si vacancies", "PBEsol": "by Si vacancies", "RPBE": "by Si vacancies", "optB86b-vdW": "by Si vacancies"}}}, "run_times": ["r²SCAN relaxation of the perfect supercell, in our DFT code (96 atoms): 31 s on 16 vCPUs (AMD EPYC).", "r²SCAN single points at the full cutoff, on the fine mesh with a search for lower electronic states, and on the coarse mesh, in our DFT code (96 atoms): 373 s on 16 vCPUs (AMD EPYC).", "single points in PBEsol, RPBE, optB86b-vdW, in our DFT code (96 atoms): 50 s on 8 vCPUs (AMD EPYC).", "relaxations of a reference crystal or molecule in each functional, in our DFT code, 8 runs (2 to 8 atoms): 5 to 85 s each on 8 vCPUs (AMD EPYC).", "a search for single sites' forms with the learned potential PET-OMat-S 1.0, which only proposes structures, 2 runs (96 atoms): 58 to 63 s each on 4 vCPUs (Intel Xeon).", "r²SCAN relaxations of one site, in our DFT code, 2 runs (96 atoms): 32 to 35 s each on 8 vCPUs (AMD EPYC).", "r²SCAN single points at the full cutoff, on the fine mesh with a search for lower electronic states, and on the coarse mesh, in our DFT code, 5 runs (96 to 97 atoms): 21 to 33 s each on one H100.", "single points in PBEsol, RPBE, optB86b-vdW, in our DFT code, 3 runs (96 to 97 atoms): 10 to 15 s each on one H100.", "a search for forms and paths with the learned potential PET-OMat-S 1.0, which only proposes structures, 2 runs (97 atoms): 931 to 1,217 s each on 8 vCPUs (AMD EPYC, Intel Xeon).", "a stretch of the search for the lowest path, which is many r²SCAN relaxations and elastic bands, in our DFT code, 2 runs (97 atoms): 477 to 495 s each on one H100."]}